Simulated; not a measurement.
{"formula": "SrNiO3", "space_group": "P6_3mc", "property": "electronic permittivity and Born charges", "method": {"name": "HSE06 perturbation theory, with the ions held, on the structure from r²SCAN+U (U = 2.4 eV on Ni)", "program": "dft", "known_error": "In our tests of HSE06 on 19 crystals without moments, the electronic permittivity was typically 2% from the measured one, and at worst 35% too low."}, "notes": ["The indices and the reflectance, at normal incidence, hold well below the gap and above the vibrations, and the polarisability is by Clausius and Mossotti's relation. A single permittivity is a mean over directions, and the single index and the reflectance follow from the mean electronic permittivity. The principal indices are listed lowest first, and the birefringence is their spread.", "Tensors have x along a and y in the plane of a and b, and a Born tensor is that of the atom at its site's listed position, with a row for each direction of the field.", "The structure's stability wasn't tested in HSE06.", "The remaining notes are on the crystal's structure and ground state.", "In a compound of low-spin Fe, Co or Ni without moments, the gap in r²SCAN+U can be too wide as well as too narrow."], "caution": "The crystal's structure or ground state is in some doubt; see the notes after the results.", "values": {"electronic_permittivity": 5.26, "refractive_index": 2.29, "principal_refractive_indices": [2.01, 2.01, 2.773], "birefringence": 0.763, "reflectance_below_the_gap": 0.154, "electronic_polarisability_Å3_per_formula_unit": 8.38, "electronic_permittivity_tensor": [[4.04, 0, 0], [0, 4.04, 0], [0, 0, 7.69]], "born_charges_e": [{"site": "Sr", "mean": 2.86, "tensor": [[2.98, 0, 0], [0, 2.98, 0], [0, 0, 2.62]]}, {"site": "Ni", "mean": 2.68, "tensor": [[1.24, 0, 0], [0, 1.24, 0], [0, 0, 5.56]]}, {"site": "O", "mean": -1.85, "tensor": [[-1.68, 0.47, 0.12], [0.47, -1.14, -0.07], [0.12, -0.07, -2.73]]}]}, "structure": {"cell": {"a": 5.386, "c": 4.765}, "sites": [["Sr", "2b", "1/3", "2/3", 0], ["Ni", "2a", 0, 0, 0.1888], ["O", "6c", 0.1532, 0.8468, 0.4371]], "relaxed_in": "r²SCAN+U (U = 2.4 eV on Ni)", "starting_structure": "a calculated one from the Alexandria database"}, "ground_state": {"method": "r²SCAN+U", "program": "dft", "energy_above_hull_meV_per_atom": 16, "magnetic_order": "none"}, "notes_on_the_results": {"notes": ["The remaining notes are on the crystal's structure and ground state.", "The crystal lies 16 meV per atom above another structure of this formula, one from our own calculations in space group Pnma."]}, "run_times": {"this_property": ["HSE06 single point (10 atoms, 4×4×4 k-mesh): 20 s on 16 vCPUs (AMD EPYC).", "HSE06 DFPT permittivity and Born charges with their ground state (10 atoms, 4×4×4 k-mesh): 2.5 min on 16 vCPUs (AMD EPYC).", "Together these used 45 vCPU-minutes."]}}